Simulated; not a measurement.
{"formula": "BaZrGe2O7", "space_group": "C2", "property": "elastic stiffness", "method": {"name": "r²SCAN, from the stresses under strains of about 1% with the atoms relaxed, at 0 K", "program": "dft", "known_error": "In our tests of r²SCAN on semiconductors and insulators without moments, the bulk modulus was typically 6% from the measured one (167 crystals), and the shear modulus 4%, mostly too high (57)."}, "notes": ["The constants are the independent ones, in Voigt's notation, with x along a and y in the plane of a and b.", "The first three moduli are a polycrystal's, as Hill's means of Reuss's and Voigt's bounds, and they give the sound speeds and the Debye temperature. The hydrostatic bulk modulus is a single crystal's, in the limit of zero pressure. The minimum conductivity is Cahill's estimate of what vibrations alone would carry in the same solid fully disordered, at high temperature, and isn't the crystal's.", "An elastically stable crystal can still have unstable vibrations.", "The remaining notes are on the crystal's structure and ground state.", "The gap in r²SCAN is typically 20 to 30% too narrow, by our tests."], "structure": {"cell": {"a": 7.39, "b": 8.972, "c": 4.878, "beta": 98.95}, "sites": [["Ba", "2a", 0, 0, 0], ["Zr", "2a", 0, 0.587, 0], ["Ge", "4c", 0.2139, 0.2656, 0.433], ["O", "2b", 0, 0.1872, 0.5], ["O", "4c", 0.1349, 0.7664, 0.2594], ["O", "4c", 0.1669, 0.4296, 0.2391], ["O", "4c", 0.2057, 0.628, 0.7733]], "relaxed_in": "r²SCAN", "starting_structure": "a calculated one from the Alexandria database"}, "values": {"bulk_modulus_GPa": 110, "shear_modulus_GPa": 50.5, "young_modulus_GPa": 131, "poisson_ratio": 0.3, "elastically_stable": true, "elastic_constants_GPa": {"C11": 239, "C12": 65.1, "C13": 87.5, "C22": 132, "C23": 102, "C33": 178, "C44": 77.5, "C55": 72.0, "C66": 41.5, "C15": -1.3, "C25": 36.7, "C35": 18.3, "C46": 17.9}, "density_g_per_cm3": 5.05, "hydrostatic_bulk_modulus_GPa": 102, "bulk_modulus_bounds_GPa": [102, 118], "shear_modulus_bounds_GPa": [43.2, 57.8], "universal_anisotropy_index": 1.9, "bulk_over_shear_modulus": 2.17, "young_moduli_along_x_y_z_GPa": [189, 62.3, 91.5], "linear_compressibilities_along_x_y_z_per_TPa": [1.89, 6.69, 1.24], "longitudinal_sound_speed_km_per_s": 5.92, "transverse_sound_speed_km_per_s": 3.16, "mean_sound_speed_km_per_s": 3.53, "debye_temperature_K": 431, "minimum_lattice_thermal_conductivity_W_per_m_K": 1.1}, "ground_state": {"method": "r²SCAN", "program": "dft", "energy_above_hull_meV_per_atom": 49, "magnetic_order": "none"}, "run_times": {"this_property": ["r²SCAN relaxation in a fixed cell for the elastic constants, 9 runs (11 atoms, 120 k-points): from 10 s (2 steps) to 19 s (6 steps) on 16 vCPUs (AMD EPYC), summing to 2.3 min."]}}